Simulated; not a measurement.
{"formula": "CaZnSnF6", "space_group": "P312", "property": "relaxed structure and formation energy", "method": {"name": "r²SCAN", "program": "dft", "known_error": "On oxides and halides in our tests, it missed measured formation enthalpies by 0.07 eV per atom and volumes by 1% on average. Its competing phases and elements may have used one too. Put on one zero, their energies agreed within 0.13 meV per atom in nine of ten, but about one magnetic run in fifty ended in another state."}, "notes": ["A learned potential took the relaxation's first steps, and DFT finished it. No distortion of lower symmetry was looked for, except any that an order of spins or orbitals brings, so the crystal may be unstable against one.", "The values with spin–orbit coupling rest on a further run, with no atom moved. All the others leave it out.", "The hull is built from a list of measured and predicted phases of these elements, in the same method. Most of those were relaxed by a learned potential and then loosely by DFT, which in a few left the potential's cell as it was.", "Through its 6 F, Ca shares edges with 3 Zn, and corners with 6 Sn. Through its 6 F, Zn shares edges with 3 Ca, and corners with 6 Sn. Through its 6 F, Sn shares corners with 6 Ca and 6 Zn.", "The formation energy is relative to fcc Ca, hcp Zn, grey Sn and F₂ molecules.", "Our list of phases has no other structure of this formula, so none was compared.", "The gap of a halide in r²SCAN is typically 25 to 35% too narrow, by our tests."], "structure": {"cell": {"a": 5.631, "c": 5.004}, "sites": [["Ca", "1a", 0, 0, 0], ["Zn", "1c", "1/3", "2/3", 0], ["Sn", "1f", "2/3", "1/3", 0.5], ["F", "6l", 0.0322, 0.3606, 0.2238]], "relaxed_in": "r²SCAN", "before_relaxation": {"source": "a calculated one from the Alexandria database", "space_group": "P312", "cell": {"a": 5.703, "c": 5.088}, "sites": [["Ca", "1a", 0, 0, 0], ["Zn", "1c", "1/3", "2/3", 0], ["Sn", "1f", "2/3", "1/3", 0.5], ["F", "6l", 0.0295, 0.3581, 0.2236]]}}, "values": {"formation_energy_eV_per_atom": -2.973, "energy_above_hull_meV_per_atom": 111, "cohesive_energy_eV_per_atom": 4.32, "band_gap_eV": 3.95, "gap_is_direct": false, "least_direct_gap_eV": 4.26, "density_g_per_cm3": 4.09, "volume_Å3_per_atom": 15.27, "magnetic_order": "none", "formation_energy_with_spin_orbit_eV_per_atom": -2.968, "band_gap_with_spin_orbit_eV": 3.91, "least_direct_gap_with_spin_orbit_eV": 4.22, "dimensions_of_bonding": 3, "is_polar": false, "nearest_neighbours_Å": {"Zn–F": 2.04, "Ca–F": 2.25, "Sn–F": 2.42}, "neighbours": {"Ca": "6 F at 2.25 Å [CaF₆ octahedron, angles 77 to 97°]", "Zn": "6 F at 2.04 Å [ZnF₆ octahedron, angles 86 to 93°]", "Sn": "6 F at 2.42 Å [SnF₆ octahedron, angles 85 to 94°]", "F": "1 Zn at 2.04 Å, 1 Ca at 2.25 Å and 1 Sn at 2.42 Å"}, "shortest_distances_of_other_pairs_Å": {"Ca–Zn": 3.25}, "lowest_mixture_of_other_formulas": [{"formula": "CaSn2F6", "space_group": "P-1", "share_of_atoms": 0.5, "formation_energy_eV_per_atom": -3.026, "structure_is_from": "the Materials Project"}, {"formula": "ZnF2", "space_group": "P4_2/mnm", "share_of_atoms": 0.333, "formation_energy_eV_per_atom": -2.591, "structure_is_from": "the Materials Project"}, {"formula": "CaF2", "space_group": "Fm-3m", "share_of_atoms": 0.167, "formation_energy_eV_per_atom": -4.245, "structure_is_from": "the Materials Project"}], "energy_above_that_mixture_meV_per_atom": 111}, "notes_on_the_results": {"notes": ["No moments survive from a start with parallel spins.", "The band gap is indirect, from a point near k = (0.67, −0.33, 0.25) to A. The least direct gap lies at A. Here k is in the reciprocal axes of the conventional cell."]}, "run_times": {"relaxation_and_ground_state": ["The learned potential PET-MAD, first guess at the structure, which DFT may not use (9 atoms): 16 s on 4 vCPUs (AMD EPYC).", "r²SCAN single point, 2 runs (9 atoms): 6 s (4×4×4 k-mesh) and 8 s (80 k-points, spin-polarised) on 4 vCPUs (AMD EPYC).", "r²SCAN relaxation (9 atoms, 80 k-points, 6 steps): 14 s on 4 vCPUs (AMD EPYC).", "r²SCAN relaxation (9 atoms, 324 k-points, 2 steps): 12 s on 16 vCPUs (AMD EPYC).", "r²SCAN single point with band energies, 3 runs (9 atoms, 80 k-points): from 7 s (bands at 12 k-points) to 21 s (bands at 67 k-points) on 4 vCPUs (AMD EPYC), summing to 37 s.", "r²SCAN+SOC single point with band energies (9 atoms, 4×4×4 k-mesh, bands at 10 k-points): 23 s on 4 vCPUs (AMD EPYC).", "Together these used 10 vCPU-minutes."]}}